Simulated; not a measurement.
{"formula": "TlAlI4", "space_group": "P2_1/c", "property": "refractive index and optical absorption", "method": {"name": "r²SCAN+rVV10 by independent particles, moved to HSE06's gap, without excitons, local fields, phonons or spin–orbit coupling", "program": "dft", "known_error": "In our tests on 54 crystals with direct gaps over 1.2 eV, it missed the refractive index measured below the gap by 3% on average, while Abbe numbers were about a quarter too high, and absorption near the edge was often only half the measured."}, "notes": ["If p, d or f levels of Tl and I form a band edge, spin–orbit coupling mixes them, which can brighten a weak or forbidden transition, though not one that parity forbids.", "The onsets share the error of HSE06's gap. In our tests on ten halides of Tl or Pb, HSE06 without spin–orbit coupling missed the measured gap by 0.3 eV on average, either way.", "In our tests on five halides of Tl or Pb, HSE06's gap with the coupling was 0.4 to 1.0 eV narrower than the measured one.", "Coordinates of k are in the reciprocal axes of the conventional cell.", "The remaining notes are on the crystal's structure and ground state.", "Without spin–orbit coupling, the gap in r²SCAN+rVV10 of a halide of Tl or Pb is typically about 10% too narrow.", "With spin–orbit coupling a gap in r²SCAN+rVV10 is usually too narrow, so it needn't be nearer the real one than the gap without."], "caution": "Some of these results are doubtful; see the notes after them.", "structure": {"cell": {"a": 8.001, "b": 7.812, "c": 15.948, "beta": 96.38}, "sites": [["Tl", "4e", 0.2432, 0.008, 0.1399], ["Al", "4e", 0.2554, 0.1414, 0.8607], ["I", "4e", 0.0783, 0.2336, 0.4695], ["I", "4e", 0.0723, 0.1065, 0.7201], ["I", "4e", 0.3604, 0.6528, 0.4117], ["I", "4e", 0.4913, 0.1478, 0.3392]], "relaxed_in": "r²SCAN+rVV10", "starting_structure": "a calculated one from the Materials Project"}, "values": {"refractive_index_at_long_wavelengths": 2.08, "electronic_permittivity": 4.34, "refractive_index_at_589_nm": 2.17, "refractive_index_at_589_nm_by_polarisation": {"along b": 2.16, "at 27° from c": 2.16, "at 20° from a": 2.18}, "birefringence_at_long_wavelengths": 0.016, "birefringence_at_589_nm": 0.02, "abbe_number": 18, "onset_of_direct_absorption_at_1_per_μm_eV": 4.43, "onset_above_band_gap_eV": 0.16, "onset_of_direct_absorption_at_10_per_μm_eV": 4.6, "direct_absorption_at_589_nm_per_μm": 0, "efficiency_of_an_ideal_solar_cell_0.5_μm_thick_by_direct_absorption_percent": 0.0}, "ground_state": {"method": "r²SCAN+rVV10", "program": "dft", "energy_above_hull_meV_per_atom": 0, "magnetic_order": "none"}, "notes_on_the_results": {"notes": ["Every transition is moved up by 0.48 eV, which makes the least direct gap 4.35 eV, as in HSE06. The band gap in HSE06 is 4.27 eV, and without phonons nothing is absorbed between the two.", "The transition across r²SCAN+rVV10's least direct gap, at a point near k = (0.32, 0, −0.06), is weak: its Kane energy 2|p|²/m is 0.03 eV, as a mean over polarisations. The first transition at that point whose mean Kane energy is 1 eV or more lies 0.30 eV higher.", "The polarisations' onsets lie close together: their spread, from where one reaches 1 per μm to where all do, is 0.04 eV.", "Up to 11 eV, the mean ε₂, smoothed by 0.1 eV, has peaks of 7.7 at 5.5 eV, 7.1 at 6.8 eV and 5.0 at 9.1 eV.", "Spin–orbit coupling, which is left out, narrows the least direct gap by 0.61 eV, and may move the onsets by as much.", "The remaining notes are on the crystal's structure and ground state.", "The ground state's band edges weren't searched for again with spin–orbit coupling, so its gap with that may be too wide."]}, "run_times": {"this_property": ["HSE06 single point with band energies (24 atoms, 9 k-points, bands at 10 k-points): 41 s on 32 vCPUs (AMD EPYC).", "r²SCAN+rVV10 single point with independent-particle optics (24 atoms, 18 k-points, 332 bands, k·p interpolation between the k-points): 76 s on 16 vCPUs (AMD EPYC).", "r²SCAN+rVV10 single point with independent-particle optics (24 atoms, 18 k-points, 1 k-point for the optics, 74 empty bands): 41 s on 16 vCPUs (AMD EPYC).", "Together these used 53 vCPU-minutes."]}}